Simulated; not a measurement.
{"film": "amorphous InGaZnO₄ of low density (5.24 g/cm³)", "atoms_in_a_cell": {"In": 24, "Ga": 24, "Zn": 24, "O": 96}, "method": "Plane-wave PAW calculations in our DFT code, on periodic amorphous cells of about 72 metal atoms, which a learned potential quenched and r²SCAN relaxed. The other methods are single points there, and the nuclei are at rest. DD-PBE0 has 1/ε∞ of exact exchange, and HISS is a double range-separated hybrid. DD-RSH-CAM has Thomas and Fermi's range here, counting the d shells, which isn't fitted to ε(q) as the published method's is. In the gaps that share is 0.307 and that range 1.26 Å⁻¹, while for ε∞ DD-PBE0's share is 1.11 over r²SCAN's ε∞ of the cell. The structures are from the one k-point (¼, ¼, ¼), and the levels and masses from a 2×2×2 mesh that includes Γ. Permittivities are by perturbation theory, with the field on a shifted 2×2×2 mesh. The middle of the smooth cutoff is at 540 eV, or 510 in the hybrids and 570 in TASK, and the ageing's trials were at 330.", "film's_making": "The film is modelled by 8 cubic, periodic and stoichiometric cells of 168 atoms, with no surface and no hydrogen of their own. A learned potential cooled each from a melt, at 10 K/ps from 1,900 to 700 K, in a swollen box that it then released, which left it less dense, with wider voids. r²SCAN relaxed the cells to zero pressure, though a cube keeps a shear stress of about 1 GPa, and aged them: it put a vacancy (neutral, and +2) or a proton at each O, or a hydride beside each metal atom, relaxed, undid that and relaxed again, and kept any form that was over 0.04 eV lower with no O–O or metal–metal bond. A wider search can still find lower ones. A sputtered or ALD film isn't made so, and its structure may differ.", "definitions": "The gap is from the highest filled level to the lowest empty one. The former is a localised tail state, so it isn't a Tauc gap. An edge's zero is the electrostatic potential within 0.5 Å of the O nuclei, less the free atom's, as a mean. It depends on the PAW datasets, so only changes between films in one method mean anything. Those aren't band offsets, since the zero moves with O's neighbours, as a core level does. The mass is the mean of three at the conduction band's minimum, with no carriers. The ions' part is harmonic and at fixed strain, and one soft mode can raise it greatly, so a film's is its cells' median. A metal atom is bonded to each O within 2.65 Å for In, 2.4 for Ga and 2.5 for Zn. The number of atoms that a state is spread over is the inverse of the sum of their shares' squares. Bragg strength is the mean of the three largest |⟨exp(ik·r)⟩|², and crystal-like atoms are counted by Steinhardt's q₆, each for the more ordered of the cations and the anions. A cell that passed 0.35 or 25% was dropped.", "known_errors": "In one cell of InGaZnO₄, Γ alone gave gaps within 0.05 eV (1.1%) of this mesh's in r²SCAN, TASK, HSE06, PBE0, DD-RSH-CAM and G₀W₀, and finer meshes raised r²SCAN's ε∞ by 0.4%. G₀W₀'s gap there, at Γ, was 21% wider from HSE06 than from r²SCAN. Before any ageing, eight cells of InGaZnO₄ that were three times as large had mean gaps at Γ 11 ± 4% narrower in r²SCAN and 7 ± 2% in HSE06 than eight of this size (with standard errors). So the gap isn't converged in size, probably since a larger cell holds a deeper tail state. In r²SCAN those cells were 1.3 ± 0.8% denser, and their mean bonds 0.1 to 0.2% longer. For ten cells drawn at random across the films, r²SCAN in VASP (at 600 eV, with its own PAW datasets) gave gaps at Γ 1.2 to 2.7% narrower than our DFT code's, and pressures of 0.8 to 1.1 GPa, which our DFT code's stiffnesses turn into 0.8 to 1.2% more volume. With harder datasets, at 750 eV and Γ alone, one of them had −0.6 GPa.", "lab_check": "Against measured films, r²SCAN's densities of InGaZnO₄, In₂O₃ and Ga₂O₃ were 2.3% off and the peaks of six bond lengths 0.9% (root mean squares), within our bars of 5 and 2%. Ten measured gaps, of eight compositions from In:Ga:Zn 1:0:1 to Ga₂O₃, were compared with the nearest of ours. On average HSE06's were 21% too narrow, which misses our bar of 15%, r²SCAN's 56%, TASK's 25% and those of G₀W₀ on r²SCAN 6%, while HISS's were 8% too wide, DD-PBE0's 9% and DD-RSH-CAM's 34%. A measured gap is an extrapolated onset, which leaves out the tail states that set these. HSE06's changes with composition were off by 18% of the measured changes (0.14 eV), within our bar of 50%. With no bar set, for InGaZnO₄ and Ga₂O₃ the root of DD-PBE0's ε∞ was 3 to 5% under the refractive index at 620 to 980 nm, and that ε∞ with the ions' part was 1 and 10% over the static permittivity. The masses and edges weren't checked.", "cell": 3, "structure_in_r²SCAN": {"cube's_side_Å": 13.4749, "positions_Å": ["In 2.505 12.451 10.421", "In 4.556 3.499 11.144", "In 11.850 7.630 3.324", "In 9.684 2.857 1.511", "In 12.431 0.502 5.021", "In 3.235 4.478 2.711", "In 3.953 6.291 9.328", "In 1.831 12.618 7.496", "In 13.089 3.937 2.616", "In 6.174 8.773 5.205", "In 1.414 6.886 1.149", "In 7.082 5.441 0.187", "In 7.034 4.646 3.526", "In 6.684 5.539 7.069", "In 10.083 0.200 12.360", "In 10.087 1.190 7.143", "In 1.591 4.022 13.093", "In 11.714 10.896 3.613", "In 1.382 11.859 4.373", "In 0.096 9.835 9.085", "In 11.807 10.377 11.593", "In 8.176 2.731 11.671", "In 4.076 6.490 12.470", "In 10.889 3.338 4.789", "Ga 5.546 2.862 7.637", "Ga 5.320 11.764 8.798", "Ga 9.550 9.205 5.556", "Ga 0.497 8.760 5.582", "Ga 1.049 5.074 8.710", "Ga 1.273 13.148 1.794", "Ga 2.924 0.864 12.744", "Ga 3.201 7.096 4.357", "Ga 2.599 2.382 8.456", "Ga 12.586 5.641 5.871", "Ga 6.199 12.371 3.677", "Ga 8.765 4.057 8.662", "Ga 0.676 7.007 11.303", "Ga 8.342 13.222 9.502", "Ga 9.458 6.165 5.717", "Ga 10.991 1.849 9.817", "Ga 4.551 11.174 5.918", "Ga 7.612 10.104 10.196", "Ga 1.412 9.514 12.301", "Ga 3.403 0.944 2.859", "Ga 6.736 0.115 6.619", "Ga 3.143 4.532 6.362", "Ga 8.329 10.306 2.898", "Ga 13.393 12.795 12.627", "Zn 9.544 5.948 2.448", "Zn 8.573 10.625 13.286", "Zn 12.076 5.897 0.536", "Zn 9.232 12.172 5.319", "Zn 6.407 8.284 12.518", "Zn 5.188 2.035 4.611", "Zn 10.018 10.829 8.372", "Zn 5.723 0.496 11.091", "Zn 5.090 6.926 2.239", "Zn 8.264 1.559 4.189", "Zn 11.802 0.658 2.019", "Zn 12.276 12.788 9.530", "Zn 0.286 10.164 1.443", "Zn 2.844 8.795 7.163", "Zn 11.862 2.779 12.913", "Zn 3.702 9.125 10.625", "Zn 5.536 8.643 8.222", "Zn 9.093 8.113 11.586", "Zn 8.545 7.614 8.171", "Zn 0.599 2.072 10.613", "Zn 10.492 8.834 0.922", "Zn 6.994 5.764 10.650", "Zn 8.910 12.843 1.954", "Zn 0.281 3.115 6.344", "O 2.238 2.920 6.694", "O 2.938 6.815 2.567", "O 10.768 13.100 5.935", "O 3.059 2.642 12.380", "O 12.962 7.290 5.186", "O 3.643 8.280 8.827", "O 8.345 4.347 10.424", "O 5.741 5.013 12.115", "O 0.462 12.910 5.986", "O 7.844 6.818 12.131", "O 8.148 0.340 7.733", "O 6.755 7.769 7.028", "O 12.486 12.764 3.297", "O 9.310 10.684 6.644", "O 11.663 4.015 0.973", "O 10.736 6.984 1.302", "O 9.672 7.778 6.634", "O 2.853 0.482 1.069", "O 1.297 8.836 0.533", "O 7.698 5.953 2.041", "O 5.012 7.498 4.118", "O 9.161 1.105 2.562", "O 0.176 6.104 12.851", "O 8.718 5.696 7.837", "O 11.812 12.592 11.638", "O 5.222 4.969 2.427", "O 5.946 5.962 9.040", "O 2.290 7.813 11.726", "O 1.342 0.179 11.810", "O 9.583 4.060 3.177", "O 8.379 0.614 11.187", "O 0.895 9.252 7.353", "O 5.735 12.087 7.021", "O 9.425 12.239 0.191", "O 0.365 6.411 9.679", "O 1.414 3.400 9.435", "O 12.134 2.112 6.281", "O 8.321 3.610 0.085", "O 13.339 0.148 0.764", "O 10.872 1.366 0.466", "O 0.027 4.853 7.227", "O 4.968 4.295 6.543", "O 10.348 9.279 12.457", "O 1.764 0.315 3.464", "O 2.221 0.657 8.870", "O 7.468 13.161 4.936", "O 7.431 9.829 12.014", "O 8.790 11.434 9.759", "O 0.156 10.175 4.496", "O 6.389 12.939 9.687", "O 2.826 5.511 0.313", "O 2.584 10.517 11.312", "O 10.856 5.028 6.087", "O 11.055 9.258 4.571", "O 12.082 2.098 3.326", "O 2.865 5.303 4.748", "O 8.657 8.628 9.744", "O 6.134 2.247 11.522", "O 4.332 2.790 9.041", "O 10.360 0.150 9.145", "O 6.780 2.689 3.879", "O 5.525 10.818 4.418", "O 3.500 11.666 8.750", "O 4.008 13.356 11.651", "O 10.479 2.282 11.524", "O 3.666 2.596 3.532", "O 9.321 2.274 5.586", "O 13.010 4.272 4.651", "O 7.246 11.742 2.329", "O 4.904 0.169 3.599", "O 0.111 2.969 12.220", "O 10.139 2.849 8.544", "O 11.651 10.662 9.442", "O 8.031 9.291 4.414", "O 1.467 3.734 1.755", "O 3.283 5.178 10.913", "O 13.430 8.935 11.026", "O 1.459 11.399 2.253", "O 2.673 5.568 7.849", "O 7.210 3.483 7.841", "O 4.644 9.467 6.592", "O 12.690 1.224 9.669", "O 5.533 7.237 0.425", "O 5.028 7.862 11.180", "O 2.281 8.254 5.380", "O 12.047 9.485 2.009", "O 5.971 10.125 9.383", "O 9.665 11.539 3.442", "O 8.726 9.459 1.362", "O 2.851 11.733 5.859", "O 5.462 1.433 6.480", "O 0.655 11.864 9.210", "O 10.140 6.744 4.062", "O 0.058 10.933 12.844", "O 7.704 5.655 5.232", "O 13.216 6.241 2.272"], "greatest_shear_stress_from_being_held_cubic_GPa": 1.1}, "network_in_r²SCAN": {"percent_of_atoms_by_their_number_of_bonds": {"In": {"4": 8, "5": 62, "6": 29}, "Ga": {"4": 88, "5": 12}, "Zn": {"3": 8, "4": 88, "5": 4}, "O": {"2": 1, "3": 66, "4": 33}}, "bonds'_quartiles_Å": {"In–O": [2.087, 2.144, 2.214], "Ga–O": [1.824, 1.849, 1.878], "Zn–O": [1.91, 1.961, 2.023]}, "percent_of_linked_polyhedra_that_share": {"a corner": 81, "an edge": 19, "a face": 0}, "radius_of_a_cell's_widest_void_to_the_nuclei_Å": 3.4, "Bragg_strength": 0.18, "percent_of_crystal-like_atoms": 1, "mean_Bader_charges_e": {"In": 1.93, "Ga": 1.95, "Zn": 1.31, "O": -1.3}}, "edge_states_in_HSE06": {"highest_filled": {"atoms_that_it_is_spread_over": 6, "percent_on": {"In": 3, "Ga": 1, "Zn": 11, "O": 86}}, "lowest_empty": {"atoms_that_it_is_spread_over": 122, "percent_on": {"In": 23, "Ga": 11, "Zn": 14, "O": 52}}}, "warnings_on_these_values": ["permittivities: soft_polar_mode"], "values": {"gap, in eV": {"r²SCAN": 1.25, "TASK": 2.21, "HSE06": 2.36, "HISS": 3.22, "DD-PBE0": 3.6, "DD-RSH-CAM": 4.36, "G₀W₀ on r²SCAN": 2.89}, "valence edge against a reference at the O atoms, in eV": {"r²SCAN": -9.98, "TASK": -10.43, "HSE06": -10.8, "HISS": -11.81, "DD-PBE0": -11.62, "DD-RSH-CAM": -12.42}, "conduction edge against a reference at the O atoms, in eV": {"r²SCAN": -8.73, "TASK": -8.23, "HSE06": -8.44, "HISS": -8.59, "DD-PBE0": -8.02, "DD-RSH-CAM": -8.06}, "electron's effective mass, in m₀": {"r²SCAN": 0.288, "TASK": 0.365, "HSE06": 0.316}, "optical permittivity ε∞": {"r²SCAN": 3.62, "DD-PBE0": 3.19}, "ions' part of the static permittivity": {"r²SCAN": 6.8}, "density, in g/cm³": {"r²SCAN": 5.11}, "mean In–O bond, in Å": {"r²SCAN": 2.167}, "mean Ga–O bond, in Å": {"r²SCAN": 1.864}, "mean Zn–O bond, in Å": {"r²SCAN": 1.989}, "mean number of bonds of In": {"r²SCAN": 5.21}, "mean number of bonds of Ga": {"r²SCAN": 4.12}, "mean number of bonds of Zn": {"r²SCAN": 3.96}, "mean number of bonds of O": {"r²SCAN": 3.32}}, "ageing_in_r²SCAN": {"trials": 469, "of_which_lowered_the_cell": 6, "lower_forms_taken": 4, "each_cell's_fall_in_energy_eV": [0.78], "like_trials_afterwards_at_random_sites": 24, "falls_of_over_0.04_eV_in_those": []}, "note_on_the_runs": "A run of the ageing, or of its test, holds dozens to hundreds of relaxations, of which only the longest gives the steps and atoms below. A figure in a warning there is one run's.", "run_times": ["anneals by molecular dynamics, and relaxations with a learned potential, and not DFT, 7 runs (168 atoms): 190 to 1,215 s each on one shared H100.", "r²SCAN relaxation of the atoms and the volume, in our DFT code, 2 runs (168 atoms): 10 to 14 s each on one H200.", "r²SCAN relaxations that age the cell, in our DFT code, 3 runs (167 to 169 atoms): 16 to 1,223 s each on one H200.", "permittivities by perturbation theory, in r²SCAN and then DD-PBE0, in our DFT code (168 atoms): 205 s on one H200.", "single points in r²SCAN, TASK, HSE06, HISS, DD-PBE0, DD-RSH-CAM, with the search for lower states, in our DFT code (168 atoms): 223 s on one H200.", "G₀W₀ on r²SCAN, in our DFT code (168 atoms): 49 s on one H200.", "effective masses by perturbation theory, in r²SCAN, TASK and HSE06, in our DFT code (168 atoms): 25 s on one H200.", "r²SCAN relaxations that test the cell's ageing, in our DFT code (167 atoms): 96 s on one H200."]}